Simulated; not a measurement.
{"formula": "Ta3W", "space_group": "P4/mmm", "property": "Raman spectrum", "method": {"name": "harmonic modes at Γ, from force constants by perturbation theory in r²SCAN", "program": "The DFT code, with our own scripts for the modes and their symmetries", "known_error": "In our tests on 8 metals, half of 23 measured Raman lines were met within 2.1%, but three were 13 to 15% off."}, "notes": ["The k-points can move a metal's low modes far: in our tests a denser mesh raised one by half in one metal, and made a large imaginary one real in another.", "The values leave out spin–orbit coupling."], "caution": "The crystal's structure or ground state is in some doubt; see the notes after the results.", "values": {"lines_allowed_by_symmetry": 0, "strongest_line_cm-1": null, "strongest_line_percent_of_area": null, "strongest_line_efficiency_1e-9_per_cm_per_sr": 0, "total_efficiency_1e-9_per_cm_per_sr": 0, "lines": [], "optical_modes_by_where_symmetry_allows_them": {"infrared": "2A2u + 3Eu", "neither Raman nor infrared": "B2u"}}, "structure": {"cell": {"a": 4.615, "c": 3.265}, "sites": [["Ta", "1a", 0, 0, 0], ["Ta", "2e", 0, 0.5, 0.5], ["W", "1c", 0.5, 0.5, 0]], "relaxed_in": "r²SCAN", "starting_structure": "a calculated one from the Alexandria database"}, "ground_state": {"method": "r²SCAN", "program": "dft", "energy_above_hull_meV_per_atom": 28, "magnetic_order": "none"}, "notes_on_the_results": {"notes": ["There is no first-order Raman line. Weaker scattering by pairs of phonons isn't calculated.", "A separate calculation of its harmonic spectrum, by frozen waves, found no imaginary mode at its own wavevectors.", "The remaining notes are on the crystal's structure and ground state.", "The crystal lies 28 meV per atom above another structure of this formula, one from Alexandria in space group Immm."]}, "run_times": {"this_property": ["r²SCAN DFPT Γ-point phonons with their ground state (4 atoms, 2,744 k-points): 4.9 min on 16 vCPUs (Intel Xeon)."]}}